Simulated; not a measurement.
{"formula": "Ba2CaWO6", "space_group": "I4/m", "property": "refractive index and optical absorption", "method": {"name": "r²SCAN by independent particles, moved to HSE06's gap, without excitons, local fields, phonons or spin–orbit coupling", "program": "dft", "known_error": "In our tests on 54 crystals with direct gaps over 1.2 eV, it missed the refractive index measured below the gap by 3% on average, while Abbe numbers were about a quarter too high, and absorption near the edge was often only half the measured."}, "notes": ["If p, d or f levels of W form a band edge, spin–orbit coupling mixes them, which can brighten a weak or forbidden transition, though not one that parity forbids.", "The onsets share the error of HSE06's gap. In our tests on 35 oxides of early transition metals to which it gave over 4 eV, HSE06's gap was always wider than the measured one, mostly an edge of absorption, by 1.0 eV on average.", "Coordinates of k are in the reciprocal axes of the conventional cell.", "The remaining notes are on the crystal's structure and ground state.", "In a wide-gap oxide of Ti, V, Nb, Ta, Mo or W, the gap in r²SCAN is typically 0 to 15% below the measured edge of absorption, by our tests."], "values": {"refractive_index_at_long_wavelengths": 2.05, "electronic_permittivity": 4.2, "refractive_index_at_589_nm": 2.1, "refractive_index_at_589_nm_by_polarisation": {"across c": 2.1, "along c": 2.11}, "birefringence_at_long_wavelengths": 0.007, "birefringence_at_589_nm": 0.007, "abbe_number": 28, "onset_of_direct_absorption_at_1_per_μm_eV": 4.74, "onset_above_band_gap_eV": 0.39, "onset_of_direct_absorption_at_10_per_μm_eV": 4.88, "direct_absorption_at_589_nm_per_μm": 0, "efficiency_of_an_ideal_solar_cell_0.5_μm_thick_by_direct_absorption_percent": 0.0}, "structure": {"cell": {"a": 5.928, "c": 8.441}, "sites": [["Ba", "4d", 0, 0.5, 0.25], ["Ca", "2a", 0, 0, 0], ["W", "2b", 0, 0, 0.5], ["O", "4e", 0, 0, 0.2717], ["O", "8h", 0.2443, 0.2998, 0]], "relaxed_in": "r²SCAN", "starting_structure": "a measured one from the Crystallography Open Database"}, "measured": ["The measured optical gap is 3.6 eV, at room temperature, from the onset of optical absorption, taken here to be of the form with space group I4/m (quoted by Berger and Neaton, Physical Review B, 2012).", "A measured optical gap includes the effect of vibrations, which usually narrow it, by as much as 1 eV in the widest gaps. The exciton's binding lowers it too, and only some calculations include that. It can lie above a calculated one where the gap is indirect or forbidden, or where it is read from a Tauc plot, which depends on the kind of transition that is assumed."], "ground_state": {"method": "r²SCAN", "program": "dft", "energy_above_hull_meV_per_atom": 0, "magnetic_order": "none"}, "notes_on_the_results": {"notes": ["Every transition is moved up by 1.00 eV, which makes the least direct gap 4.36 eV, as in HSE06. That is also its band gap, to within 0.02 eV.", "The transition across r²SCAN's least direct gap, at the zone-boundary point k = (0.5, 0.5, 0), is forbidden or nearly so: its Kane energy 2|p|²/m is under 0.01 eV. The first transition at that point whose mean Kane energy is 1 eV or more lies 0.51 eV higher.", "Direct absorption that is under 1 per μm, but can still matter in a thick piece, begins at the least direct gap of 4.36 eV.", "The polarisations' onsets lie close together: their spread, from where one reaches 1 per μm to where all do, is 0.02 eV.", "Up to 11 eV, the mean ε₂, smoothed, has peaks of 7.9 at 5.9 eV and 5.2 at 9.1 eV."]}, "run_times": {"this_property": ["HSE06 single point with band energies (10 atoms, 4×4×4 k-mesh, bands at 1 k-point): 33 s on 16 vCPUs (Intel Xeon).", "r²SCAN single point with independent-particle optics, 2 runs (10 atoms, 5×5×5 k-mesh): 14 s (1 k-point for the optics, 37 empty bands) and 5.1 min (52 empty bands) on 4 vCPUs (Intel Xeon).", "Together these used 30 vCPU-minutes."]}}